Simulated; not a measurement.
{"fragment": "TiNCl2", "formula": "TiNCl2", "face": "TiN(100)", "about": "Part of a network of reactions for the thermal atomic layer deposition of TiN on itself. The slab was cut from the crystal at rev-vdW-DF2's lattice (a = 4.230 Å), and is 6.4 Å thick, with its lowest 50% of atoms held and N and Ti outermost. In rev-vdW-DF2 it had the lowest surface energy of 6 endings with the film's own formula, of 6 low-index faces that aren't polar, each in its smallest cell. In rev-vdW-DF2's tests of this slab with Cl, CO and an adatom, a finer k-mesh than the energies' moved an energy of adsorption by up to 0.03 eV (1.4%), a wider cell (where the site was the same) by 0.010 eV (0.5%), and more held layers by 0.12 eV (6.2%), where the percentages are of those energies' mean size. Its low work function can bring the program's warning of density in the vacuum, but 7.5 Å more vacuum moved the energies of NH₃, NH₂ and Br by under 0.001 eV (0.1% of their binding). Vibrations are taken on a rigid slab, so by the reduced mass the stretch of a bond to one of its N, other than H's, can be a quarter or more too low.", "method": "Plane-wave PAW DFT. rev-vdW-DF2 made the structures and vibrations, from starts that learned potentials proposed, and r²SCAN+rVV10, optB88-vdW and RPBE are single points on those structures. optB88-vdW is close kin to rev-vdW-DF2, so their agreement shows little, and RPBE has no dispersion, so it binds large fragments too weakly. A star marks what is adsorbed. Each fragment is alone in its cell on a clean face, where a film that grows is crowded and rough. Energies are electronic, with no zero-point energy unless they say so. The slab is Ti48N48, with its lowest 48 atoms held, in a cell of 1.07 nm² by 22.5 Å, with a dipole correction. Its k-mesh is 2×2 shifted for structures and 3×3 for energies, which are extrapolated from a Gaussian smearing of 0.2 eV. Each energy had a search for lower electronic states. rev-vdW-DF2's also tested for a magnet, and the other methods have spin only where it found one. Free molecules and solids were relaxed in rev-vdW-DF2 too, in cells and meshes of their own, and each method has one cutoff for them and the slab. Atoms count as bonded within 1.22 times the sum of their covalent radii plus 0.1 Å, and hollows of different stacking aren't told apart. Wavenumbers are with the slab held still, so by the reduced mass the stretch of a bond to one of its atoms is too low, by up to about half where that atom is much the lighter.", "search": "The learned potential PET-MAD relaxed 112 starts, which were made by docking it at random sites. It then tried 64 changes to the lowest. Another learned potential relaxed 144 more starts. DFT relaxed 3 of the proposed structures.", "known_errors": ["Against 9 binding energies of H, O and small molecules on Ru, Rh and Ir, derived from measurements, the mean absolute error was 0.33 eV (29% of the mean size) in rev-vdW-DF2, 0.49 (43%) in r²SCAN+rVV10, 0.33 (29%) in optB88-vdW and 0.29 (25%) in RPBE. In rev-vdW-DF2, all of them were too strong. RPBE's error is mostly that of NH₃ and two alkanes, which it binds too weakly or not at all. In rev-vdW-DF2, 7 differences between them of over 0.2 eV (0.61 on average) were 25% off, and 100% had the right sign. So rev-vdW-DF2 missed our pass mark (0.2 eV and 25%, with differences under 50% off and 85% right in sign). Trends between faces are barely tested. No measured case had a halogen, a precursor or a large ligand, or was on Mo or a compound.", "In all 26 whole reactions that were checked against tabulated enthalpies (of metal halides, carbonyls and RuO₄), all four methods put the way from the gaseous precursor to the film too far uphill, by a mean 1.6 to 1.9 eV a molecule (47% to 57% of the mean size). Their spread doesn't show this error, and how it's shared among the steps is unknown.", "A random 75 early fragments were searched again, about three times as hard and from another seed. In rev-vdW-DF2 that found a state over 0.1 eV lower (3% of a mean formation energy) in 6 of them, by at most 0.8 eV. The larger ones among them had had about 50 to 65 starts on PET-MAD, where later ones have 112."], "formation_energy_eV": {"reaction": "Ti(solid) + 2 HCl(g) + NH3(g) → TiNCl2* + 2.5 H2(g)", "rev-vdW-DF2": -4.6, "r²SCAN+rVV10": -5.07, "optB88-vdW": -4.99, "RPBE": -3.44, "range": "1.63 eV, 36% of their mean size (0.47 eV without RPBE)", "signs": "agree"}, "in_rev-vdW-DF2": {"bonded": "Ti to 1 N and 4 Ti; Cl to 1 Ti (×2); N to 1 Ti", "bonds_to_the_slab_Å": {"Ti1–N(s)": [1.99], "Ti1–Ti(s)": [2.75, 3.08, 3.08, 3.35], "Cl2–Ti(s)": [2.64], "Cl3–Ti(s)": [2.64], "N4–Ti(s)": [1.89]}, "own_bonds_Å": {"Ti1–Cl2": 2.35, "Ti1–Cl3": 2.35, "Ti1–N4": 1.72}, "bader_charge_e": -0.79, "bader_charges_e": {"Ti1": 1.71, "Cl2": -0.69, "Cl3": -0.69, "N4": -1.13}, "work_function_eV": {"clean": 3.17, "with_it": 4.17}, "d_band_centre_of_the_bonded_atoms_when_clean_eV": 0.79, "largest_move_of_a_slab_atom_Å": 0.31, "wavenumbers_cm-1": "71 87 107 143 153 193 249 264 342 393 576 841", "poses_and_their_eV_above_it_on_the_structures_mesh": [["Ti to 1 N and 4 Ti; Cl to 1 Ti (×2); N to 1 Ti", 0.0], ["Ti to 1 N and 4 Ti; Cl to 1 Ti (×2); N to 1 Ti", 0.29]], "structure_Å": "Ti1 0.00 0.00 2.09; Cl2 0.12 2.30 2.58; Cl3 0.99 -2.08 2.58; N4 -1.68 -0.34 2.01; Ti(s) -0.13 2.22 -0.05; Ti(s) 2.44 0.49 -0.15; Ti(s) -1.90 -0.38 0.14; Ti(s) 0.73 -2.09 -0.05; N(s) 0.29 0.06 0.12"}, "run_times": ["a search for a fragment's poses with the learned potential PET-MAD (100 atoms): 346 s on 16 vCPUs (AMD EPYC).", "relaxations with a learned potential, and not DFT (100 atoms): 21 s on one shared H100.", "rev-vdW-DF2 relaxation of a slab, 4 runs (96 to 100 atoms): 72 to 128 s each on 16 vCPUs (AMD EPYC, Intel Xeon).", "rev-vdW-DF2 single point on a slab, with a search for lower electronic states, 3 runs (96 to 100 atoms): 50 to 439 s each on 16 vCPUs (AMD EPYC, Intel Xeon).", "r²SCAN+rVV10 single point on a slab, with a search for lower electronic states, 2 runs (96 to 100 atoms): 131 to 215 s each on 16 vCPUs (AMD EPYC).", "optB88-vdW single point on a slab, with a search for lower electronic states, 2 runs (96 to 100 atoms): 105 to 114 s each on 16 vCPUs (Intel Xeon).", "RPBE single point on a slab, with a search for lower electronic states, 2 runs (96 to 100 atoms): 47 to 55 s each on 16 vCPUs (AMD EPYC, Intel Xeon).", "rev-vdW-DF2 force constants of an adsorbate by finite differences in the DFT code (100 atoms): 480 s on 16 vCPUs (Intel Xeon)."]}